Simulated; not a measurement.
{"step": "Al(CH3)3Cl* → Al(CH3)2Cl* + CH3*", "face": "NiAl(110)", "about": "Part of a network of reactions for the thermal atomic layer deposition of NiAl on itself. The slab was cut from the crystal at rev-vdW-DF2's lattice (a = 2.881 Å), and is 6.2 Å thick, with its lowest 50% of atoms held and Al and Ni outermost. In rev-vdW-DF2 it had the lowest surface energy of 8 endings of 5 low-index faces that aren't polar, each in its smallest cell, at chemical potentials midway between those of the film's equilibria with its two neighbouring solids. In rev-vdW-DF2's tests of this slab with Cl, CO and an adatom, a finer k-mesh than the energies' moved an energy of adsorption by up to 0.02 eV (1.2%), a wider cell (where the site was the same) by 0.01 eV (1.1%), and more held layers by 0.04 eV (2.9%), where the percentages are of those energies' mean size.", "method": "Plane-wave PAW DFT in our DFT code. rev-vdW-DF2 made the structures and vibrations, from starts that learned potentials proposed, and r²SCAN+rVV10, optB88-vdW and RPBE are single points on those structures. optB88-vdW is close kin to rev-vdW-DF2, so their agreement shows little, and RPBE has no dispersion, so it binds large fragments too weakly. A star marks what is adsorbed. Each fragment is alone in its cell on a clean face, where a film that grows is crowded and rough. Energies are electronic, with no zero-point energy unless they say so. The slab is Al32Ni32, with its lowest 32 atoms held, in a cell of 0.94 nm² by 25 Å, with a dipole correction. Its k-mesh is 2×2 shifted for structures and 3×3 for energies, which are extrapolated from a Gaussian smearing of 0.2 eV. Each energy had a search for lower electronic states. rev-vdW-DF2's also tested for a magnet, and the other methods have spin only where it found one. Wavenumbers are with the slab held still, so by the reduced mass the stretch of a bond to one of its atoms is too low, by up to about half where that atom is much the lighter. Reactants and products are each at their lowest found, and apart, from runs that aren't among those timed here. For a metal complex that any cycle doses, a whole silane, H2, O2, O3 and N2O, that is only among the forms in which it lands from the gas. Atoms count as bonded within 1.22 times the sum of their covalent radii plus 0.1 Å, and hollows of different stacking aren't told apart.", "search": "The learned potential PET-MAD began 18 scans and 40 guesses with the bonds half made, and refined the lowest, which it also tried at 24 other places. Another learned potential climbed from 32 copies of the lowest tops. DFT tried 3 of the lowest paths, and a lower one may exist. Moves between sites and conformers are taken to be faster than the step. One calculator jumped between all these structures, which is the likely cause of any warning on its trajectory's energy.", "known_errors": ["Against 15 barriers of small molecules on Ru, Rh, Ir and NiAl, derived from measurements (three are those of functionals that match molecular beams, one of them RPBE), the mean absolute error was 0.41 eV (46% of the mean size) in rev-vdW-DF2, 0.50 (55%) in r²SCAN+rVV10, 0.35 (39%) in optB88-vdW and 0.16 (18%) in RPBE. On average rev-vdW-DF2 put the 7 from the gas 0.56 eV (77%) too low, the 5 splittings on the surface 0.29 eV (31%) too low and the 3 recombinations 0.28 eV (22%) too high. In rev-vdW-DF2, 29 differences between them of over 0.2 eV (0.87 on average) were 58% off, and 86% had the right sign. So rev-vdW-DF2 missed our pass mark (0.2 eV and 25%, with differences under 50% off and 85% right in sign). RPBE met it. Trends between faces are barely tested. No measured case had a halogen, a precursor or a large ligand, or was on Mo or a silicide.", "In all 26 whole reactions that were checked against tabulated enthalpies (of metal halides, carbonyls and RuO₄), all four methods put the way from the gaseous precursor to the film too far uphill, by a mean 1.6 to 1.9 eV a molecule (47% to 57% of the mean size). Their spread doesn't show this error, and how it's shared among the steps is unknown.", "A random 162 steps were searched again on PET-MAD alone, about three times as hard and from another seed. In rev-vdW-DF2 its top was over 0.1 eV lower (about 14% of a typical barrier) in 24, and that much higher in 11. Only 10 of the lower ones were converged saddles that lead to the products, and those were at most 0.5 eV lower.", "As a test of the program alone, VASP made r²SCAN+rVV10 single points on the same structures for 1099 steps of smaller fragments without spin. Its barriers differed from our DFT code's by a mean 0.004 eV (0.6% of their mean size), and by at most 0.03."], "outcome": "The top is a saddle that was converged on DFT's forces, with a negative curvature along its mode. DFT relaxations from its two sides gave the structures before and after it. Those could stop at 0.05 eV/Å, so either may be a shelf and no true minimum.", "top_above_the_reactants_eV": {"rev-vdW-DF2": 0.25, "r²SCAN+rVV10": 0.35, "optB88-vdW": 0.21, "RPBE": 0.16, "range": "0.19 eV, 78% of their mean size (0.14 eV without RPBE)"}, "reaction_energy_eV": {"rev-vdW-DF2": -0.54, "r²SCAN+rVV10": -0.71, "optB88-vdW": -0.41, "RPBE": -0.22, "range": "0.49 eV, 104% of their mean size (0.30 eV without RPBE)", "signs": "agree"}, "rates": {"about": "By transition-state theory, at kT/h over the highest in free energy of the top and the two sides, with no tunnelling, diffusion or count of equivalent paths. Where two fragments meet, a constant is per site, and is to be multiplied by both coverages. The adsorbate's atoms vibrate harmonically on a rigid slab, with imaginary modes and those under 50 cm⁻¹ raised to that, which understates the entropy of what is loosely bound.", "°C": [200, 300, 400], "forward": {"rev-vdW-DF2_zero_point_change_to_the_top_eV": -0.02, "rev-vdW-DF2_prefactor_over_the_top_at_300_°C_per_s": "3.3e+13", "log10_rate_constant_per_s": {"rev-vdW-DF2": [11.1, 11.6, 11.9], "r²SCAN+rVV10": [10.0, 10.6, 11.1], "optB88-vdW": [11.5, 11.9, 12.2], "RPBE": [12.0, 12.3, 12.5], "range": [2.0, 1.7, 1.4], "range_without_RPBE": [1.5, 1.3, 1.1]}}, "backward": {"rev-vdW-DF2_zero_point_change_to_the_top_eV": 0.01, "rev-vdW-DF2_prefactor_over_the_top_at_300_°C_per_s": "1.6e+14", "log10_rate_constant_per_s": {"rev-vdW-DF2": [5.6, 7.2, 8.2], "r²SCAN+rVV10": [2.6, 4.7, 6.1], "optB88-vdW": [7.4, 8.7, 9.5], "RPBE": [9.9, 10.7, 11.3], "range": [7.3, 6.0, 5.2], "range_without_RPBE": [4.8, 4.0, 3.4]}}}, "in_rev-vdW-DF2": {"apart": {"Al(CH3)3Cl*": "C to 1 Al; Cl to 1 Al", "Al(CH3)2Cl*": "Al to 1 Al and 1 Ni; Cl to 1 Al", "CH3*": "C to 1 Al and 2 Ni"}, "along_the_path": {"before": {"eV_against_the_top_on_the_structures_mesh": -0.24, "parting_Al1–C10_Å": 2.31, "bonded": "C to 1 Al; Cl to 1 Al"}, "top": {"eV_against_the_top_on_the_structures_mesh": 0.0, "parting_Al1–C10_Å": 3.31, "bonded": "C to 1 Al"}, "after": {"eV_against_the_top_on_the_structures_mesh": -0.82, "parting_Al1–C10_Å": 3.89, "bonded": "Al to 1 Ni; C to 1 Al and 1 Ni; Cl to 1 Al"}}, "at_the_top": {"bonds_to_the_slab_Å": {"C10–Al(s)": [2.03]}, "own_bonds_Å": {"Al1–C2": 1.95, "Al1–C6": 1.95, "Al1–Cl14": 2.18}, "bader_charge_e": -0.73, "bader_charges_e": {"Al1": 2.25, "C2": -0.75, "C6": -0.74, "C10": -0.63, "Cl14": -0.85}, "work_function_eV": {"clean": 4.89, "with_it": 4.34}, "largest_move_of_a_slab_atom_Å": 0.27, "wavenumbers_cm-1": "54i 24 29 34 43 53 74 93 108 118 134 152 158 169 386 442 564 576 580 627 634 680 709 719 1095 1184 1187 1377 1379 1390 1395 1397 1405 2861 2924 2935 2970 2991 3002 3013 3015 3024", "structure_Å": "Al1 0.00 0.00 3.96; C2 -0.47 -1.89 3.93; H3 0.36 -2.50 4.33; H4 -0.66 -2.24 2.91; H5 -1.37 -2.10 4.53; C6 -0.64 1.47 5.07; H7 0.02 1.62 5.93; H8 -1.66 1.29 5.45; H9 -0.65 2.42 4.50; C10 -2.83 0.40 2.29; H11 -2.77 -0.64 2.65; H12 -1.89 0.93 2.54; H13 -3.65 0.92 2.81; Cl14 1.89 0.46 2.97; Al(s) -3.04 0.43 0.27"}}, "run_times": ["a search for a fragment's poses with the learned potential PET-MAD (78 atoms): 553 s on 16 vCPUs (AMD EPYC).", "a search for a step's saddles with the learned potential PET-MAD (78 atoms): 1,474 s on 16 vCPUs (AMD EPYC).", "rev-vdW-DF2 search for a saddle and its ends in our DFT code, with the learned potential PET-MAD choosing the steps, 2 runs (78 atoms): 129 to 3,335 s each on 16 vCPUs (AMD EPYC).", "rev-vdW-DF2 relaxation of a slab in our DFT code (64 atoms): 23 s on 16 vCPUs (AMD EPYC).", "rev-vdW-DF2 single point on a slab in our DFT code, with a search for lower electronic states, 3 runs (64 to 78 atoms): 12 to 234 s each on 16 vCPUs (AMD EPYC).", "r²SCAN+rVV10 single point on a slab in our DFT code, with a search for lower electronic states, 2 runs (64 to 78 atoms): 68 to 140 s each on 16 vCPUs (AMD EPYC).", "optB88-vdW single point on a slab in our DFT code, with a search for lower electronic states, 2 runs (64 to 78 atoms): 25 to 43 s each on 16 vCPUs (AMD EPYC).", "RPBE single point on a slab in our DFT code, with a search for lower electronic states, 2 runs (64 to 78 atoms): 17 to 38 s each on 16 vCPUs (AMD EPYC).", "searches for saddles and their ends with a learned potential, and not DFT (78 atoms): 38 s on one shared H100.", "rev-vdW-DF2 force constants of an adsorbate by finite differences in our DFT code, 3 runs (78 atoms): 300 to 552 s each on 16 vCPUs (AMD EPYC)."]}